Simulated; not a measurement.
{"material": "amorphous Zr₀.₉Ta₀.₁O₂.₀₅ on GaN", "family": "amorphous insulators on GaN and silicon carbide", "design": {"channel": "GaN", "host": "Zr", "guest": "Ta", "share": 0.1, "nitrogen": 0}, "what": "one periodic stack of amorphous Zr₀.₉Ta₀.₁O₂.₀₅ and GaN(0001), with two interfaces", "formula": "Ga120Ta4Zr31H18N120O81", "method": "Quenched from the melt with the learned potential PET-MAD, and partly relaxed in r²SCAN with the channel's inner planes held. The barriers use this stack's line-up, HSE06 edges for the channel, and dielectric-dependent PBE0 edges for the vibrating glass. The channel is two mirrored halves, whose backs are capped with hydrogen and face each other across a gap.", "check_against_measurements": {"summary": "Barriers for holes were compared with 18 photoemission values from three groups, mostly of simple oxides on GaN. A change of insulator within one group's values was 0.63 eV off, against 1.03 eV for predicting no change, but among the metal oxides alone it was hardly better than predicting no change. Barriers for electrons failed the same check (1.6 eV off, no better than no change), and oxynitrides, the interface's own dipole and the other properties are unchecked.", "properties": {"barrier for holes": {"bar": "missed, with an error in a change of 0.63 eV, where 0.5 was allowed and predicting no change gives 1.03", "least_change_taken_as_resolved": "0.65 eV"}}, "failed": {"barrier for electrons": "an error in a change of 1.63 eV, against a bar of 0.50 and 1.60 for predicting no change"}}, "known_limit": "Against 12 measured cases on GaN and SiC, ten of this method's conduction edges were within about 0.8 eV, as often high as low. MgO's was about 3 eV too low, and that of an oxide of Al and Ti 1.5 eV too high. So a change in the barrier for electrons between insulators was no better than predicting none.", "caveats": ["By our own rule, a cell is partly crystallised if its cations' strongest Bragg peak is over half a perfect crystal's. Glassy ones have 0.15 to 0.4 of it, and some lie between.", "The hybrid's gaps of these glasses can miss those of real films by about 2 eV either way. Silica's is 9.9 eV against a measured 8.9 (Afanas'ev and Stesmans, 2000), and MgO's barriers on GaN are 2.3 eV for holes and 0.1 for electrons, against a measured 1.2 and 2.8 (Supardan and colleagues, 2019)."], "against_photoemission": "This very pair wasn't compared. In the check's ZrO₂ on GaN, the insulator's conduction edge over the channel's valence edge is 0.32 eV below one group's measured value, and the barrier for holes is 0.75 eV above one group's measured value. This design may miss by another amount.", "quench_ps": 13.8, "partly_crystallised": false, "strongest_bragg_peak_of_the_cations": 0.272, "barriers_ev": {"electrons": 1.064, "holes": 1.23}, "r2scan_gap_at_one_k_point_ev": 2.283, "largest_force_left_ev_angstrom": 0.207, "structure_from_learned_potential": {"lattice_angstrom": [[9.567, 5.524, 0.0], [-9.567, 5.524, 0.0], [0.0, 0.0, 46.614]], "sites_fractional": [["Ga", 0.0039, 0.5032, 0.6024], ["Ga", 0.1706, 0.8367, 0.6022], ["Ga", 0.0036, 0.0033, 0.6014], ["Ga", 0.1703, 0.3386, 0.6007], ["Ga", 0.3327, 0.6664, 0.6027], ["Ga", 0.3395, 0.1708, 0.6007], ["Ga", 0.5045, 0.504, 0.6017], ["Ga", 0.6738, 0.8373, 0.6015], ["Ga", 0.504, 0.0073, 0.6022], ["Ga", 0.6704, 0.3368, 0.6006], ["Ga", 0.8368, 0.6721, 0.6015], ["Ga", 0.8369, 0.171, 0.6008], ["N", 0.1685, 0.6683, 0.5882], ["N", 0.3369, 0.0036, 0.5877], ["N", 0.1708, 0.1708, 0.5882], ["N", 0.3369, 0.5039, 0.5878], ["N", 0.5021, 0.836, 0.5898], ["N", 0.5041, 0.3378, 0.5875], ["N", 0.6715, 0.671, 0.5875], ["N", 0.8383, 0.0037, 0.5875], ["N", 0.669, 0.1701, 0.5873], ["N", 0.8383, 0.5049, 0.5884], ["N", 0.0045, 0.837, 0.5882], ["N", 0.0035, 0.338, 0.5879], ["Ga", 0.1669, 0.6667, 0.5465], ["Ga", 0.3338, 0.0002, 0.5462], ["Ga", 0.1671, 0.167, 0.5462], ["Ga", 0.334, 0.5009, 0.5462], ["Ga", 0.5001, 0.8335, 0.547], ["Ga", 0.5005, 0.3341, 0.546], ["Ga", 0.6674, 0.6672, 0.5461], ["Ga", 0.834, 0.0002, 0.546], ["Ga", 0.6665, 0.1668, 0.5459], ["Ga", 0.8344, 0.5009, 0.5464], ["Ga", 0.0008, 0.8337, 0.5464], ["Ga", 0.0003, 0.3342, 0.5461], ["N", 0.0, 0.5, 0.5325], ["N", 0.1667, 0.8333, 0.5325], ["N", 0.0, 0.0, 0.5325], ["N", 0.1667, 0.3333, 0.5325], ["N", 0.3333, 0.6667, 0.5325], ["N", 0.3333, 0.1667, 0.5325], ["N", 0.5, 0.5, 0.5325], ["N", 0.6667, 0.8333, 0.5325], ["N", 0.5, 0.0, 0.5325], ["N", 0.6667, 0.3333, 0.5325], ["N", 0.8333, 0.6667, 0.5325], ["N", 0.8333, 0.1667, 0.5325], ["Ga", 0.0, 0.5, 0.4905], ["Ga", 0.1667, 0.8333, 0.4905], ["Ga", 0.0, 0.0, 0.4905], ["Ga", 0.1667, 0.3333, 0.4905], ["Ga", 0.3333, 0.6667, 0.4905], ["Ga", 0.3333, 0.1667, 0.4905], ["Ga", 0.5, 0.5, 0.4905], ["Ga", 0.6667, 0.8333, 0.4905], ["Ga", 0.5, 0.0, 0.4905], ["Ga", 0.6667, 0.3333, 0.4905], ["Ga", 0.8333, 0.6667, 0.4905], ["Ga", 0.8333, 0.1667, 0.4905], ["N", 0.1667, 0.6667, 0.4768], ["N", 0.3333, 1.0, 0.4768], ["N", 0.1667, 0.1667, 0.4768], ["N", 0.3333, 0.5, 0.4768], ["N", 0.5, 0.8333, 0.4768], ["N", 0.5, 0.3333, 0.4768], ["N", 0.6667, 0.6667, 0.4768], ["N", 0.8333, 1.0, 0.4768], ["N", 0.6667, 0.1667, 0.4768], ["N", 0.8333, 0.5, 0.4768], ["N", 0.0, 0.8333, 0.4768], ["N", 1.0, 0.3333, 0.4768], ["Ga", 0.1667, 0.6667, 0.4348], ["Ga", 0.3333, 1.0, 0.4348], ["Ga", 0.1667, 0.1667, 0.4348], ["Ga", 0.3333, 0.5, 0.4348], ["Ga", 0.5, 0.8333, 0.4348], ["Ga", 0.5, 0.3333, 0.4348], ["Ga", 0.6667, 0.6667, 0.4348], ["Ga", 0.8333, 1.0, 0.4348], ["Ga", 0.6667, 0.1667, 0.4348], ["Ga", 0.8333, 0.5, 0.4348], ["Ga", 0.0, 0.8333, 0.4348], ["Ga", 1.0, 0.3333, 0.4348], ["N", 0.0, 0.5, 0.421], ["N", 0.1667, 0.8333, 0.421], ["N", 0.0, 0.0, 0.421], ["N", 0.1667, 0.3333, 0.421], ["N", 0.3333, 0.6667, 0.421], ["N", 0.3333, 0.1667, 0.421], ["N", 0.5, 0.5, 0.421], ["N", 0.6667, 0.8333, 0.421], ["N", 0.5, 0.0, 0.421], ["N", 0.6667, 0.3333, 0.421], ["N", 0.8333, 0.6667, 0.421], ["N", 0.8333, 0.1667, 0.421], ["Ga", 0.0, 0.5, 0.3791], ["Ga", 0.1667, 0.8333, 0.3791], ["Ga", 0.0, 0.0, 0.3791], ["Ga", 0.1667, 0.3333, 0.3791], ["Ga", 0.3333, 0.6667, 0.3791], ["Ga", 0.3333, 0.1667, 0.3791], ["Ga", 0.5, 0.5, 0.3791], ["Ga", 0.6667, 0.8333, 0.3791], ["Ga", 0.5, 0.0, 0.3791], ["Ga", 0.6667, 0.3333, 0.3791], ["Ga", 0.8333, 0.6667, 0.3791], ["Ga", 0.8333, 0.1667, 0.3791], ["N", 0.1667, 0.6667, 0.3653], ["N", 0.3333, 1.0, 0.3653], ["N", 0.1667, 0.1667, 0.3653], ["N", 0.3333, 0.5, 0.3653], ["N", 0.5, 0.8333, 0.3653], ["N", 0.5, 0.3333, 0.3653], ["N", 0.6667, 0.6667, 0.3653], ["N", 0.8333, 1.0, 0.3653], ["N", 0.6667, 0.1667, 0.3653], ["N", 0.8333, 0.5, 0.3653], ["N", 0.0, 0.8333, 0.3653], ["N", 1.0, 0.3333, 0.3653], ["H", 0.3333, 1.0, 0.3434], ["H", 0.1667, 0.1667, 0.3434], ["H", 0.3333, 0.5, 0.3434], ["H", 0.5, 0.8333, 0.3434], ["H", 0.6667, 0.6667, 0.3434], ["H", 0.6667, 0.1667, 0.3434], ["H", 0.8333, 0.5, 0.3434], ["H", 0.0, 0.8333, 0.3434], ["H", 1.0, 0.3333, 0.3434], ["Ga", 0.0005, 0.4997, 0.0017], ["Ga", 0.1623, 0.8278, 0.0022], ["Ga", 0.9979, 0.9959, 0.9998], ["Ga", 0.1653, 0.3324, 0.0009], ["Ga", 0.3338, 0.6651, 0.0001], ["Ga", 0.3295, 0.1611, 1.0], ["Ga", 0.4993, 0.495, 0.0006], ["Ga", 0.6669, 0.8323, 0.9999], ["Ga", 0.4975, 0.9949, 0.996], ["Ga", 0.6657, 0.3267, 0.0014], ["Ga", 0.8309, 0.6632, 0.0016], ["Ga", 0.8372, 0.1618, 0.0028], ["N", 0.1669, 0.664, 0.0151], ["N", 0.3348, 0.9963, 0.0126], ["N", 0.1634, 0.1628, 0.0139], ["N", 0.3339, 0.4995, 0.0141], ["N", 0.5005, 0.8343, 0.0125], ["N", 0.4987, 0.3258, 0.014], ["N", 0.6639, 0.6632, 0.014], ["N", 0.834, 0.9946, 0.0151], ["N", 0.6635, 0.1578, 0.0131], ["N", 0.8308, 0.4964, 0.0143], ["N", 0.9963, 0.8296, 0.0148], ["N", 1.0, 0.3335, 0.0145], ["Ga", 0.1672, 0.6664, 0.0563], ["Ga", 0.3349, 0.0001, 0.0551], ["Ga", 0.1661, 0.1659, 0.0556], ["Ga", 0.3336, 0.5004, 0.0557], ["Ga", 0.5003, 0.8343, 0.0549], ["Ga", 0.4996, 0.3323, 0.0557], ["Ga", 0.6661, 0.6664, 0.0557], ["Ga", 0.8337, 0.9986, 0.0562], ["Ga", 0.6653, 0.1645, 0.0554], ["Ga", 0.8331, 0.4997, 0.0561], ["Ga", 0.9994, 0.8333, 0.0562], ["Ga", 0.0006, 0.3337, 0.0562], ["N", 0.0, 0.5, 0.0694], ["N", 0.1667, 0.8333, 0.0694], ["N", 0.0, 0.0, 0.0694], ["N", 0.1667, 0.3333, 0.0694], ["N", 0.3333, 0.6667, 0.0694], ["N", 0.3333, 0.1667, 0.0694], ["N", 0.5, 0.5, 0.0694], ["N", 0.6667, 0.8333, 0.0694], ["N", 0.5, 0.0, 0.0694], ["N", 0.6667, 0.3333, 0.0694], ["N", 0.8333, 0.6667, 0.0694], ["N", 0.8333, 0.1667, 0.0694], ["Ga", 0.0, 0.5, 0.1114], ["Ga", 0.1667, 0.8333, 0.1114], ["Ga", 0.0, 0.0, 0.1114], ["Ga", 0.1667, 0.3333, 0.1114], ["Ga", 0.3333, 0.6667, 0.1114], ["Ga", 0.3333, 0.1667, 0.1114], ["Ga", 0.5, 0.5, 0.1114], ["Ga", 0.6667, 0.8333, 0.1114], ["Ga", 0.5, 0.0, 0.1114], ["Ga", 0.6667, 0.3333, 0.1114], ["Ga", 0.8333, 0.6667, 0.1114], ["Ga", 0.8333, 0.1667, 0.1114], ["N", 0.1667, 0.6667, 0.1252], ["N", 0.3333, 1.0, 0.1252], ["N", 0.1667, 0.1667, 0.1252], ["N", 0.3333, 0.5, 0.1252], ["N", 0.5, 0.8333, 0.1252], ["N", 0.5, 0.3333, 0.1252], ["N", 0.6667, 0.6667, 0.1252], ["N", 0.8333, 1.0, 0.1252], ["N", 0.6667, 0.1667, 0.1252], ["N", 0.8333, 0.5, 0.1252], ["N", 0.0, 0.8333, 0.1252], ["N", 1.0, 0.3333, 0.1252], ["Ga", 0.1667, 0.6667, 0.1672], ["Ga", 0.3333, 1.0, 0.1672], ["Ga", 0.1667, 0.1667, 0.1672], ["Ga", 0.3333, 0.5, 0.1672], ["Ga", 0.5, 0.8333, 0.1672], ["Ga", 0.5, 0.3333, 0.1672], ["Ga", 0.6667, 0.6667, 0.1672], ["Ga", 0.8333, 1.0, 0.1672], ["Ga", 0.6667, 0.1667, 0.1672], ["Ga", 0.8333, 0.5, 0.1672], ["Ga", 0.0, 0.8333, 0.1672], ["Ga", 1.0, 0.3333, 0.1672], ["N", 0.0, 0.5, 0.1809], ["N", 0.1667, 0.8333, 0.1809], ["N", 0.0, 0.0, 0.1809], ["N", 0.1667, 0.3333, 0.1809], ["N", 0.3333, 0.6667, 0.1809], ["N", 0.3333, 0.1667, 0.1809], ["N", 0.5, 0.5, 0.1809], ["N", 0.6667, 0.8333, 0.1809], ["N", 0.5, 0.0, 0.1809], ["N", 0.6667, 0.3333, 0.1809], ["N", 0.8333, 0.6667, 0.1809], ["N", 0.8333, 0.1667, 0.1809], ["Ga", 0.0, 0.5, 0.2229], ["Ga", 0.1667, 0.8333, 0.2229], ["Ga", 0.0, 0.0, 0.2229], ["Ga", 0.1667, 0.3333, 0.2229], ["Ga", 0.3333, 0.6667, 0.2229], ["Ga", 0.3333, 0.1667, 0.2229], ["Ga", 0.5, 0.5, 0.2229], ["Ga", 0.6667, 0.8333, 0.2229], ["Ga", 0.5, 0.0, 0.2229], ["Ga", 0.6667, 0.3333, 0.2229], ["Ga", 0.8333, 0.6667, 0.2229], ["Ga", 0.8333, 0.1667, 0.2229], ["N", 0.1667, 0.6667, 0.2366], ["N", 0.3333, 1.0, 0.2366], ["N", 0.1667, 0.1667, 0.2366], ["N", 0.3333, 0.5, 0.2366], ["N", 0.5, 0.8333, 0.2366], ["N", 0.5, 0.3333, 0.2366], ["N", 0.6667, 0.6667, 0.2366], ["N", 0.8333, 1.0, 0.2366], ["N", 0.6667, 0.1667, 0.2366], ["N", 0.8333, 0.5, 0.2366], ["N", 0.0, 0.8333, 0.2366], ["N", 1.0, 0.3333, 0.2366], ["H", 0.3333, 1.0, 0.2585], ["H", 0.1667, 0.1667, 0.2585], ["H", 0.3333, 0.5, 0.2585], ["H", 0.5, 0.8333, 0.2585], ["H", 0.6667, 0.6667, 0.2585], ["H", 0.6667, 0.1667, 0.2585], ["H", 0.8333, 0.5, 0.2585], ["H", 0.0, 0.8333, 0.2585], ["H", 1.0, 0.3333, 0.2585], ["O", 0.9865, 0.6063, 0.9064], ["Zr", 0.4441, 0.9565, 0.9076], ["Zr", 0.1837, 0.1807, 0.6624], ["Zr", 0.7219, 0.1608, 0.9406], ["Zr", 0.3959, 0.5786, 0.7776], ["O", 0.2654, 0.5069, 0.7454], ["O", 0.6887, 0.8385, 0.9612], ["O", 0.518, 0.5299, 0.6399], ["O", 0.2775, 0.6507, 0.7992], ["O", 0.6894, 0.9121, 0.8422], ["O", 0.1754, 0.3361, 0.9618], ["O", 0.278, 0.3786, 0.8], ["O", 0.7624, 0.6348, 0.75], ["O", 0.5159, 0.0162, 0.953], ["O", 0.1452, 0.8214, 0.9632], ["Zr", 0.9456, 0.69, 0.8676], ["O", 0.0019, 0.4988, 0.6432], ["O", 0.558, 0.7487, 0.7555], ["Zr", 0.3202, 0.3298, 0.9414], ["O", 0.2046, 0.0495, 0.8483], ["O", 0.9549, 0.4598, 0.6981], ["O", 0.6734, 0.1943, 0.8414], ["O", 0.1726, 0.8627, 0.7333], ["Zr", 0.9946, 0.4281, 0.8845], ["Zr", 0.8422, 0.5164, 0.6655], ["O", 0.3504, 0.1867, 0.6408], ["O", 0.5135, 0.8404, 0.6797], ["O", 0.1853, 0.0338, 0.789], ["O", 0.8486, 0.0073, 0.6881], ["Zr", 0.6758, 0.3754, 0.8367], ["Zr", 0.8895, 0.8436, 0.6729], ["O", 0.8874, 0.2099, 0.7345], ["O", 0.5083, 0.3494, 0.8643], ["Ta", 0.3174, 0.1921, 0.8723], ["O", 0.003, 0.5274, 0.9621], ["O", 0.5156, 0.3121, 0.8043], ["Zr", 0.6531, 0.4495, 0.7721], ["O", 0.2489, 0.3159, 0.8606], ["Zr", 0.8274, 0.4895, 0.9375], ["O", 0.823, 0.161, 0.6392], ["Zr", 0.9823, 0.1127, 0.7218], ["O", 0.7304, 0.5875, 0.8565], ["Zr", 0.3304, 0.229, 0.7809], ["O", 0.9811, 0.8469, 0.909], ["O", 0.1684, 0.3394, 0.641], ["O", 0.9423, 0.6999, 0.6931], ["Zr", 0.0643, 0.6708, 0.7218], ["O", 0.5113, 0.0258, 0.6424], ["Zr", 0.6961, 0.0194, 0.6655], ["O", 0.4228, 0.0983, 0.8874], ["Zr", 0.1724, 0.6696, 0.938], ["O", 0.8178, 0.6495, 0.9606], ["O", 0.4052, 0.4713, 0.9057], ["Zr", 0.3152, 0.3914, 0.721], ["O", 0.1238, 0.294, 0.6942], ["O", 0.8446, 0.3298, 0.9156], ["O", 0.6003, 0.6294, 0.7978], ["O", 0.694, 0.8461, 0.6413], ["Ta", 0.7371, 0.7775, 0.7628], ["O", 0.8521, 0.1475, 0.9639], ["O", 0.7007, 0.3176, 0.962], ["O", 0.6533, 0.148, 0.6909], ["Zr", 0.7847, 0.2972, 0.7183], ["Zr", 0.3334, 0.5822, 0.8793], ["O", 0.7035, 0.7157, 0.6898], ["Zr", 0.0389, 0.9706, 0.8181], ["O", 0.8407, 0.8465, 0.7984], ["O", 0.6759, 0.3497, 0.6403], ["O", 0.6658, 0.0513, 0.9011], ["O", 0.0226, 0.0082, 0.6413], ["Zr", 0.1579, 0.4872, 0.67], ["O", 0.1655, 0.5122, 0.8542], ["Zr", 0.2678, 0.0601, 0.7217], ["O", 0.4555, 0.4325, 0.7555], ["Zr", 0.5214, 0.2192, 0.6701], ["O", 0.6877, 0.7182, 0.903], ["O", 0.3534, 0.5279, 0.6886], ["O", 0.5099, 0.6149, 0.8572], ["O", 0.8757, 0.4752, 0.8597], ["O", 0.2308, 0.1596, 0.909], ["Ta", 0.5861, 0.5361, 0.888], ["O", 0.6716, 0.4644, 0.9118], ["O", 0.2384, 0.8579, 0.9153], ["O", 0.0401, 0.6132, 0.7648], ["Zr", 0.7019, 0.7436, 0.8337], ["O", 0.0881, 0.021, 0.6946], ["Zr", 0.1231, 0.3276, 0.8292], ["O", 0.4133, 0.1681, 0.7504], ["O", 0.1993, 0.8403, 0.6405], ["O", 0.3602, 0.2543, 0.6932], ["O", 0.3151, 0.6517, 0.6431], ["O", 0.2062, 0.676, 0.6934], ["Zr", 0.1476, 0.9664, 0.9345], ["O", 0.991, 0.9628, 0.96], ["O", 0.7852, 0.4998, 0.805], ["O", 0.8508, 0.6805, 0.6417], ["Zr", 0.7489, 0.0921, 0.8604], ["O", 0.0133, 0.4106, 0.8081], ["O", 0.1866, 0.1952, 0.742], ["Zr", 0.3378, 0.8483, 0.6672], ["O", 0.9099, 0.8379, 0.8506], ["O", 0.486, 0.4567, 0.9626], ["Ta", 0.0891, 0.5988, 0.8021], ["O", 0.7205, 0.3412, 0.7528], ["O", 0.9485, 0.2433, 0.8655], ["Zr", 0.5343, 0.6694, 0.6676], ["O", 0.4056, 0.7781, 0.8893], ["O", 0.009, 0.1275, 0.8197], ["O", 0.299, 0.1462, 0.9605], ["O", 0.8756, 0.9319, 0.7434], ["O", 0.3224, 0.6859, 0.9615], ["O", 0.3724, 0.0236, 0.6899], ["Zr", 0.8126, 0.8039, 0.9378], ["O", 0.063, 0.7109, 0.8318], ["O", 0.1734, 0.5192, 0.9101], ["O", 0.6798, 0.3918, 0.6927]]}, "structure_after_r2scan": {"lattice_angstrom": [[9.567, 5.524, 0.0], [-9.567, 5.524, 0.0], [0.0, 0.0, 46.614]], "sites_fractional": [["Ga", 0.0027, 0.5023, 0.6022], ["Ga", 0.1709, 0.8363, 0.6026], ["Ga", 0.003, 0.0022, 0.6019], ["Ga", 0.1694, 0.3375, 0.601], ["Ga", 0.3318, 0.6657, 0.603], ["Ga", 0.3386, 0.1707, 0.6015], ["Ga", 0.5034, 0.5038, 0.6016], ["Ga", 0.6717, 0.8363, 0.6012], ["Ga", 0.5028, 0.0062, 0.6025], ["Ga", 0.6693, 0.3361, 0.6009], ["Ga", 0.8363, 0.6712, 0.6016], ["Ga", 0.8359, 0.1697, 0.6009], ["N", 0.1679, 0.6679, 0.5883], ["N", 0.3365, 0.004, 0.588], ["N", 0.1701, 0.1698, 0.5885], ["N", 0.3356, 0.5031, 0.5879], ["N", 0.5006, 0.8354, 0.5896], ["N", 0.5032, 0.3372, 0.5878], ["N", 0.6712, 0.6704, 0.5875], ["N", 0.8379, 0.0027, 0.5877], ["N", 0.6682, 0.1695, 0.5875], ["N", 0.8371, 0.5039, 0.5885], ["N", 0.0043, 0.8365, 0.5884], ["N", 0.0027, 0.337, 0.5879], ["Ga", 0.1669, 0.6668, 0.5466], ["Ga", 0.3338, 0.0004, 0.5464], ["Ga", 0.1671, 0.167, 0.5464], ["Ga", 0.3338, 0.5008, 0.5463], ["Ga", 0.4997, 0.8335, 0.547], ["Ga", 0.5004, 0.334, 0.5462], ["Ga", 0.6674, 0.6671, 0.5461], ["Ga", 0.8341, 0.0002, 0.5461], ["Ga", 0.6664, 0.1667, 0.5461], ["Ga", 0.8342, 0.5008, 0.5464], ["Ga", 0.0009, 0.8338, 0.5465], ["Ga", 0.0004, 0.3341, 0.5462], ["N", 0.0, 0.5, 0.5325], ["N", 0.1667, 0.8333, 0.5325], ["N", 0.0, 0.0, 0.5325], ["N", 0.1667, 0.3333, 0.5325], ["N", 0.3333, 0.6667, 0.5325], ["N", 0.3333, 0.1667, 0.5325], ["N", 0.5, 0.5, 0.5325], ["N", 0.6667, 0.8333, 0.5325], ["N", 0.5, 0.0, 0.5325], ["N", 0.6667, 0.3333, 0.5325], ["N", 0.8333, 0.6667, 0.5325], ["N", 0.8333, 0.1667, 0.5325], ["Ga", 0.0, 0.5, 0.4905], ["Ga", 0.1667, 0.8333, 0.4905], ["Ga", 0.0, 0.0, 0.4905], ["Ga", 0.1667, 0.3333, 0.4905], ["Ga", 0.3333, 0.6667, 0.4905], ["Ga", 0.3333, 0.1667, 0.4905], ["Ga", 0.5, 0.5, 0.4905], ["Ga", 0.6667, 0.8333, 0.4905], ["Ga", 0.5, 0.0, 0.4905], ["Ga", 0.6667, 0.3333, 0.4905], ["Ga", 0.8333, 0.6667, 0.4905], ["Ga", 0.8333, 0.1667, 0.4905], ["N", 0.1667, 0.6667, 0.4768], ["N", 0.3333, 1.0, 0.4768], ["N", 0.1667, 0.1667, 0.4768], ["N", 0.3333, 0.5, 0.4768], ["N", 0.5, 0.8333, 0.4768], ["N", 0.5, 0.3333, 0.4768], ["N", 0.6667, 0.6667, 0.4768], ["N", 0.8333, 1.0, 0.4768], ["N", 0.6667, 0.1667, 0.4768], ["N", 0.8333, 0.5, 0.4768], ["N", 0.0, 0.8333, 0.4768], ["N", 1.0, 0.3333, 0.4768], ["Ga", 0.1667, 0.6667, 0.4348], ["Ga", 0.3333, 1.0, 0.4348], ["Ga", 0.1667, 0.1667, 0.4348], ["Ga", 0.3333, 0.5, 0.4348], ["Ga", 0.5, 0.8333, 0.4348], ["Ga", 0.5, 0.3333, 0.4348], ["Ga", 0.6667, 0.6667, 0.4348], ["Ga", 0.8333, 1.0, 0.4348], ["Ga", 0.6667, 0.1667, 0.4348], ["Ga", 0.8333, 0.5, 0.4348], ["Ga", 0.0, 0.8333, 0.4348], ["Ga", 1.0, 0.3333, 0.4348], ["N", 0.0, 0.5, 0.421], ["N", 0.1667, 0.8333, 0.421], ["N", 0.0, 0.0, 0.421], ["N", 0.1667, 0.3333, 0.421], ["N", 0.3333, 0.6667, 0.421], ["N", 0.3333, 0.1667, 0.421], ["N", 0.5, 0.5, 0.421], ["N", 0.6667, 0.8333, 0.421], ["N", 0.5, 0.0, 0.421], ["N", 0.6667, 0.3333, 0.421], ["N", 0.8333, 0.6667, 0.421], ["N", 0.8333, 0.1667, 0.421], ["Ga", 0.0, 0.5, 0.3791], ["Ga", 0.1667, 0.8333, 0.3791], ["Ga", 0.0, 0.0, 0.3791], ["Ga", 0.1667, 0.3333, 0.3791], ["Ga", 0.3333, 0.6667, 0.3791], ["Ga", 0.3333, 0.1667, 0.3791], ["Ga", 0.5, 0.5, 0.3791], ["Ga", 0.6667, 0.8333, 0.3791], ["Ga", 0.5, 0.0, 0.3791], ["Ga", 0.6667, 0.3333, 0.3791], ["Ga", 0.8333, 0.6667, 0.3791], ["Ga", 0.8333, 0.1667, 0.3791], ["N", 0.1667, 0.6667, 0.3653], ["N", 0.3333, 1.0, 0.3653], ["N", 0.1667, 0.1667, 0.3653], ["N", 0.3333, 0.5, 0.3653], ["N", 0.5, 0.8333, 0.3653], ["N", 0.5, 0.3333, 0.3653], ["N", 0.6667, 0.6667, 0.3653], ["N", 0.8333, 1.0, 0.3653], ["N", 0.6667, 0.1667, 0.3653], ["N", 0.8333, 0.5, 0.3653], ["N", 0.0, 0.8333, 0.3653], ["N", 1.0, 0.3333, 0.3653], ["H", 0.3333, 1.0, 0.3434], ["H", 0.1667, 0.1667, 0.3434], ["H", 0.3333, 0.5, 0.3434], ["H", 0.5, 0.8333, 0.3434], ["H", 0.6667, 0.6667, 0.3434], ["H", 0.6667, 0.1667, 0.3434], ["H", 0.8333, 0.5, 0.3434], ["H", 0.0, 0.8333, 0.3434], ["H", 1.0, 0.3333, 0.3434], ["Ga", 0.9985, 0.5005, 0.0011], ["Ga", 0.1606, 0.8287, 0.0018], ["Ga", 0.9961, 0.9962, 0.9997], ["Ga", 0.1641, 0.3332, 0.0006], ["Ga", 0.3317, 0.6662, 0.9994], ["Ga", 0.3277, 0.1617, 0.9994], ["Ga", 0.4971, 0.4954, 0.0001], ["Ga", 0.6649, 0.8329, 0.9999], ["Ga", 0.4958, 0.9961, 0.996], ["Ga", 0.6643, 0.3276, 0.0011], ["Ga", 0.8291, 0.6637, 0.0012], ["Ga", 0.8362, 0.1627, 0.0022], ["N", 0.165, 0.6646, 0.0147], ["N", 0.3329, 0.9973, 0.0125], ["N", 0.1621, 0.1635, 0.0137], ["N", 0.3326, 0.5007, 0.0137], ["N", 0.4983, 0.8346, 0.0125], ["N", 0.497, 0.3264, 0.0136], ["N", 0.6623, 0.6636, 0.0137], ["N", 0.8328, 0.9957, 0.0148], ["N", 0.6631, 0.1592, 0.013], ["N", 0.8294, 0.4972, 0.0141], ["N", 0.9944, 0.83, 0.0146], ["N", 0.9988, 0.3345, 0.0142], ["Ga", 0.1669, 0.6663, 0.056], ["Ga", 0.3346, 0.0002, 0.055], ["Ga", 0.1659, 0.166, 0.0555], ["Ga", 0.3334, 0.5006, 0.0555], ["Ga", 0.4998, 0.8342, 0.0548], ["Ga", 0.4994, 0.3323, 0.0555], ["Ga", 0.6659, 0.6664, 0.0556], ["Ga", 0.8336, 0.9989, 0.0561], ["Ga", 0.6652, 0.1646, 0.0553], ["Ga", 0.833, 0.4999, 0.056], ["Ga", 0.9991, 0.8332, 0.0561], ["Ga", 0.0004, 0.334, 0.056], ["N", 0.0, 0.5, 0.0694], ["N", 0.1667, 0.8333, 0.0694], ["N", 0.0, 0.0, 0.0694], ["N", 0.1667, 0.3333, 0.0694], ["N", 0.3333, 0.6667, 0.0694], ["N", 0.3333, 0.1667, 0.0694], ["N", 0.5, 0.5, 0.0694], ["N", 0.6667, 0.8333, 0.0694], ["N", 0.5, 0.0, 0.0694], ["N", 0.6667, 0.3333, 0.0694], ["N", 0.8333, 0.6667, 0.0694], ["N", 0.8333, 0.1667, 0.0694], ["Ga", 0.0, 0.5, 0.1114], ["Ga", 0.1667, 0.8333, 0.1114], ["Ga", 0.0, 0.0, 0.1114], ["Ga", 0.1667, 0.3333, 0.1114], ["Ga", 0.3333, 0.6667, 0.1114], ["Ga", 0.3333, 0.1667, 0.1114], ["Ga", 0.5, 0.5, 0.1114], ["Ga", 0.6667, 0.8333, 0.1114], ["Ga", 0.5, 0.0, 0.1114], ["Ga", 0.6667, 0.3333, 0.1114], ["Ga", 0.8333, 0.6667, 0.1114], ["Ga", 0.8333, 0.1667, 0.1114], ["N", 0.1667, 0.6667, 0.1252], ["N", 0.3333, 1.0, 0.1252], ["N", 0.1667, 0.1667, 0.1252], ["N", 0.3333, 0.5, 0.1252], ["N", 0.5, 0.8333, 0.1252], ["N", 0.5, 0.3333, 0.1252], ["N", 0.6667, 0.6667, 0.1252], ["N", 0.8333, 1.0, 0.1252], ["N", 0.6667, 0.1667, 0.1252], ["N", 0.8333, 0.5, 0.1252], ["N", 0.0, 0.8333, 0.1252], ["N", 1.0, 0.3333, 0.1252], ["Ga", 0.1667, 0.6667, 0.1672], ["Ga", 0.3333, 1.0, 0.1672], ["Ga", 0.1667, 0.1667, 0.1672], ["Ga", 0.3333, 0.5, 0.1672], ["Ga", 0.5, 0.8333, 0.1672], ["Ga", 0.5, 0.3333, 0.1672], ["Ga", 0.6667, 0.6667, 0.1672], ["Ga", 0.8333, 1.0, 0.1672], ["Ga", 0.6667, 0.1667, 0.1672], ["Ga", 0.8333, 0.5, 0.1672], ["Ga", 0.0, 0.8333, 0.1672], ["Ga", 1.0, 0.3333, 0.1672], ["N", 0.0, 0.5, 0.1809], ["N", 0.1667, 0.8333, 0.1809], ["N", 0.0, 0.0, 0.1809], ["N", 0.1667, 0.3333, 0.1809], ["N", 0.3333, 0.6667, 0.1809], ["N", 0.3333, 0.1667, 0.1809], ["N", 0.5, 0.5, 0.1809], ["N", 0.6667, 0.8333, 0.1809], ["N", 0.5, 0.0, 0.1809], ["N", 0.6667, 0.3333, 0.1809], ["N", 0.8333, 0.6667, 0.1809], ["N", 0.8333, 0.1667, 0.1809], ["Ga", 0.0, 0.5, 0.2229], ["Ga", 0.1667, 0.8333, 0.2229], ["Ga", 0.0, 0.0, 0.2229], ["Ga", 0.1667, 0.3333, 0.2229], ["Ga", 0.3333, 0.6667, 0.2229], ["Ga", 0.3333, 0.1667, 0.2229], ["Ga", 0.5, 0.5, 0.2229], ["Ga", 0.6667, 0.8333, 0.2229], ["Ga", 0.5, 0.0, 0.2229], ["Ga", 0.6667, 0.3333, 0.2229], ["Ga", 0.8333, 0.6667, 0.2229], ["Ga", 0.8333, 0.1667, 0.2229], ["N", 0.1667, 0.6667, 0.2366], ["N", 0.3333, 1.0, 0.2366], ["N", 0.1667, 0.1667, 0.2366], ["N", 0.3333, 0.5, 0.2366], ["N", 0.5, 0.8333, 0.2366], ["N", 0.5, 0.3333, 0.2366], ["N", 0.6667, 0.6667, 0.2366], ["N", 0.8333, 1.0, 0.2366], ["N", 0.6667, 0.1667, 0.2366], ["N", 0.8333, 0.5, 0.2366], ["N", 0.0, 0.8333, 0.2366], ["N", 1.0, 0.3333, 0.2366], ["H", 0.3333, 1.0, 0.2585], ["H", 0.1667, 0.1667, 0.2585], ["H", 0.3333, 0.5, 0.2585], ["H", 0.5, 0.8333, 0.2585], ["H", 0.6667, 0.6667, 0.2585], ["H", 0.6667, 0.1667, 0.2585], ["H", 0.8333, 0.5, 0.2585], ["H", 0.0, 0.8333, 0.2585], ["H", 1.0, 0.3333, 0.2585], ["O", 0.9764, 0.6063, 0.9056], ["Zr", 0.4351, 0.9575, 0.9087], ["Zr", 0.1796, 0.1781, 0.6637], ["Zr", 0.7166, 0.1632, 0.9403], ["Zr", 0.3757, 0.5877, 0.7762], ["O", 0.2427, 0.5098, 0.7438], ["O", 0.6815, 0.8395, 0.9611], ["O", 0.5135, 0.528, 0.6399], ["O", 0.2528, 0.6611, 0.7967], ["O", 0.6897, 0.9324, 0.8401], ["O", 0.171, 0.3369, 0.9615], ["O", 0.2698, 0.4021, 0.8009], ["O", 0.7178, 0.6025, 0.7507], ["O", 0.5118, 0.0183, 0.9535], ["O", 0.1389, 0.8216, 0.963], ["Zr", 0.934, 0.6994, 0.8675], ["O", 0.999, 0.4966, 0.6429], ["O", 0.5416, 0.7354, 0.7508], ["Zr", 0.3141, 0.33, 0.9406], ["O", 0.2047, 0.0454, 0.8471], ["O", 0.9524, 0.4575, 0.698], ["O", 0.6554, 0.202, 0.8413], ["O", 0.1821, 0.8615, 0.7315], ["Zr", 0.9838, 0.4336, 0.8823], ["Zr", 0.8395, 0.5125, 0.6656], ["O", 0.348, 0.1871, 0.6417], ["O", 0.5103, 0.8392, 0.6803], ["O", 0.1898, 0.0126, 0.7857], ["O", 0.8462, 0.0007, 0.6876], ["Zr", 0.6564, 0.3807, 0.8349], ["Zr", 0.8893, 0.8382, 0.6733], ["O", 0.8837, 0.202, 0.7349], ["O", 0.4938, 0.3524, 0.8647], ["Ta", 0.3053, 0.1901, 0.8717], ["O", 0.9953, 0.5271, 0.9615], ["O", 0.481, 0.3075, 0.8056], ["Zr", 0.6041, 0.4018, 0.7681], ["O", 0.2293, 0.3053, 0.8596], ["Zr", 0.8192, 0.4904, 0.9364], ["O", 0.8218, 0.158, 0.6392], ["Zr", 0.9681, 0.0943, 0.7231], ["O", 0.7198, 0.5939, 0.855], ["Zr", 0.2868, 0.2241, 0.7843], ["O", 0.9724, 0.8468, 0.9089], ["O", 0.167, 0.3365, 0.6412], ["O", 0.9426, 0.6972, 0.6935], ["Zr", 0.0654, 0.6681, 0.7215], ["O", 0.5082, 0.0225, 0.6427], ["Zr", 0.6939, 0.0158, 0.6654], ["O", 0.4155, 0.1028, 0.8896], ["Zr", 0.1639, 0.6683, 0.9375], ["O", 0.8112, 0.6496, 0.9603], ["O", 0.3948, 0.4734, 0.9049], ["Zr", 0.2955, 0.3883, 0.7218], ["O", 0.1137, 0.2871, 0.6947], ["O", 0.8342, 0.3295, 0.9137], ["O", 0.5799, 0.6616, 0.7988], ["O", 0.6844, 0.8427, 0.6409], ["Ta", 0.7125, 0.7562, 0.7631], ["O", 0.849, 0.1515, 0.9632], ["O", 0.6951, 0.3196, 0.9614], ["O", 0.6545, 0.1479, 0.6903], ["Zr", 0.7838, 0.2908, 0.7185], ["Zr", 0.3223, 0.5855, 0.8786], ["O", 0.7014, 0.7103, 0.6885], ["Zr", 0.0446, 0.9443, 0.815], ["O", 0.8385, 0.8331, 0.7981], ["O", 0.6747, 0.3483, 0.6406], ["O", 0.6548, 0.0506, 0.9014], ["O", 0.0217, 0.0058, 0.6419], ["Zr", 0.1541, 0.4849, 0.6697], ["O", 0.1563, 0.5152, 0.8528], ["Zr", 0.2686, 0.0643, 0.7242], ["O", 0.4256, 0.4319, 0.7574], ["Zr", 0.5195, 0.2208, 0.6711], ["O", 0.6798, 0.7217, 0.9029], ["O", 0.3477, 0.5226, 0.6887], ["O", 0.5028, 0.6239, 0.8576], ["O", 0.8739, 0.4891, 0.8567], ["O", 0.2167, 0.1578, 0.9085], ["Ta", 0.5761, 0.5407, 0.8872], ["O", 0.6681, 0.4719, 0.9103], ["O", 0.2279, 0.8563, 0.9151], ["O", 0.015, 0.6079, 0.7642], ["Zr", 0.6976, 0.7608, 0.8337], ["O", 0.0877, 0.0175, 0.6963], ["Zr", 0.1066, 0.3215, 0.8279], ["O", 0.4097, 0.1954, 0.7531], ["O", 0.1996, 0.8416, 0.6409], ["O", 0.3519, 0.2529, 0.695], ["O", 0.3142, 0.6508, 0.6432], ["O", 0.2042, 0.673, 0.6924], ["Zr", 0.1411, 0.9674, 0.9343], ["O", 0.9848, 0.9627, 0.9598], ["O", 0.7495, 0.4791, 0.8005], ["O", 0.8508, 0.6777, 0.6417], ["Zr", 0.7311, 0.1013, 0.8605], ["O", 0.9996, 0.4085, 0.8069], ["O", 0.1694, 0.1876, 0.7439], ["Zr", 0.3371, 0.8518, 0.6684], ["O", 0.9039, 0.8505, 0.8515], ["O", 0.4796, 0.4567, 0.962], ["Ta", 0.064, 0.5964, 0.8014], ["O", 0.6981, 0.3097, 0.7523], ["O", 0.934, 0.2451, 0.8616], ["Zr", 0.5288, 0.6665, 0.6677], ["O", 0.3952, 0.7804, 0.8892], ["O", 0.0697, 0.1385, 0.8101], ["O", 0.2948, 0.1467, 0.9599], ["O", 0.8553, 0.9114, 0.7434], ["O", 0.3151, 0.6859, 0.9608], ["O", 0.3751, 0.0295, 0.6917], ["Zr", 0.8046, 0.8041, 0.9377], ["O", 0.0431, 0.7296, 0.8282], ["O", 0.1601, 0.5193, 0.9088], ["O", 0.6772, 0.3901, 0.6933]]}, "definitions": "The barrier for holes is the channel's valence edge less the insulator's, and that for electrons is the insulator's conduction edge less the channel's. By our own rule, the glass's valence edge passes over one filled level for every 20 anions, which in oxides usually puts it 0.2 to 0.7 eV under the highest, and with nitrogen can put it further. Its conduction edge passes over up to as many empty levels that are spread over fewer than ten atoms.", "run_times": ["r²SCAN and HSE06 on the channel's crystal (4 atoms): 11 s on 16 vCPUs (Intel Xeon).", "melt, quench and vibrations of the glass with PET-MAD, 6 runs (107 atoms): 2,308 to 2,404 s each on 4 vCPUs (AMD EPYC).", "r²SCAN relaxation of the glass in the DFT code, 6 runs (107 atoms): 113 to 614 s each on 16 vCPUs (AMD EPYC, Intel Xeon).", "levels of the glass in the DFT code, once with HSE06 and twice with dielectric-dependent PBE0, 6 runs (107 atoms): 336 to 632 s each on 16 vCPUs (AMD EPYC, Intel Xeon).", "melt and quench of the insulator on the channel with PET-MAD, 10 runs (284 atoms): 1,248 to 1,558 s each on 16 vCPUs (AMD EPYC, Intel Xeon).", "r²SCAN relaxation of the stack in the DFT code, 10 runs (374 atoms): 373 to 942 s each on 16 vCPUs (AMD EPYC, Intel Xeon)."]}